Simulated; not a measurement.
{"material": "amorphous Ge₄₈Te₅₂", "nominal_atomic_percent": {"Ge": 48.0, "Te": 52.0}, "how_its_cells_were_made": "A learned potential (a NEP) cooled 6 melts of about 100 atoms (starting temperature 1200 K) at 0.7 to 2.1 K/ps, under 0.3 GPa, and another, PET-MAD, annealed them. VASP, in r²SCAN+rVV10 without spin, then relaxed each glass's atoms and volume at 0 K. The melts were cooled under a load, which was chosen to bring six trial glasses near their measured densities. So fast a quench leaves more disorder than a real glass has, and the composition may really crystallise or unmix.", "cell": "Number 3 of 6. One cell's values scatter about the glass's.", "atoms_in_the_cell": {"Ge": 48, "Te": 52}, "structure": {"method": "A learned potential's quench, last relaxed in r²SCAN+rVV10 by our DFT code.", "cubic_cell_side_angstrom": 14.374, "positions_angstrom": {"Ge": [[14.15, 11.44, 5.91], [4.47, 0.02, 10.63], [4.74, 8.09, 3.65], [6.2, 0.33, 3.6], [8.92, 8.19, 10.34], [8.86, 2.56, 6.6], [10.86, 12.75, 7.57], [0.78, 14.17, 13.71], [13.66, 14.24, 8.34], [7.77, 4.89, 11.69], [8.52, 8.25, 3.02], [10.29, 0.92, 3.39], [3.66, 10.85, 11.24], [5.46, 4.22, 8.47], [2.85, 7.28, 9.34], [12.09, 13.4, 2.84], [9.0, 0.71, 1.18], [10.49, 8.13, 13.73], [1.17, 4.59, 12.36], [8.27, 1.08, 13.15], [11.52, 0.26, 11.62], [14.0, 1.89, 0.3], [6.18, 1.69, 11.81], [0.93, 8.05, 4.69], [1.4, 12.76, 1.24], [11.39, 7.78, 9.78], [9.6, 11.58, 13.92], [7.78, 4.64, 3.33], [9.6, 9.03, 6.39], [1.85, 13.01, 5.37], [4.74, 11.89, 7.63], [13.81, 10.58, 13.25], [1.61, 4.18, 7.37], [1.71, 14.15, 3.16], [3.31, 5.1, 11.03], [4.76, 0.03, 0.32], [6.22, 6.77, 0.47], [14.07, 6.65, 12.66], [2.3, 6.76, 1.46], [2.22, 9.91, 13.18], [9.53, 11.94, 3.27], [13.55, 7.81, 7.78], [5.7, 8.04, 6.07], [5.88, 9.71, 8.0], [12.51, 3.78, 9.38], [13.52, 5.11, 2.17], [12.77, 5.76, 6.4], [5.15, 0.7, 6.01]], "Te": [[14.02, 11.16, 2.21], [13.94, 1.31, 2.97], [13.2, 11.43, 8.5], [10.19, 3.42, 4.28], [8.01, 6.81, 5.95], [6.9, 2.51, 1.9], [7.76, 2.76, 9.95], [3.7, 1.34, 2.58], [4.22, 11.85, 5.05], [7.9, 10.65, 5.0], [6.25, 9.21, 1.75], [4.87, 5.62, 2.71], [2.61, 12.13, 9.17], [13.46, 3.11, 6.81], [8.97, 6.05, 1.3], [8.42, 10.2, 8.63], [3.55, 7.56, 13.52], [2.55, 0.84, 6.67], [2.39, 9.24, 2.83], [12.67, 13.81, 5.81], [7.29, 6.3, 9.49], [11.55, 6.11, 11.9], [5.24, 4.13, 12.72], [0.23, 5.71, 9.28], [1.11, 5.51, 4.18], [8.72, 0.1, 5.37], [0.02, 12.76, 11.68], [6.36, 13.88, 8.11], [14.26, 2.54, 11.32], [10.28, 2.68, 12.33], [3.96, 6.2, 7.03], [9.04, 13.36, 11.71], [5.73, 12.33, 11.84], [13.81, 7.47, 0.8], [3.79, 11.9, 0.77], [6.14, 3.21, 6.02], [11.69, 3.27, 0.4], [12.83, 8.97, 4.67], [11.6, 6.41, 4.07], [5.02, 8.76, 10.29], [11.3, 10.3, 12.15], [10.63, 5.74, 8.04], [1.47, 3.85, 0.54], [7.56, 12.86, 1.56], [11.07, 0.8, 8.95], [1.6, 9.04, 7.04], [3.1, 2.92, 9.41], [0.41, 8.81, 11.25], [2.95, 1.0, 12.92], [11.38, 13.57, 0.27], [8.01, 8.76, 12.74], [10.39, 9.81, 1.8]]}}, "density": {"method": "The volume that VASP's r²SCAN+rVV10 gave after the learned potential's quench.", "known_error": "It was about 4% under the measured density in 32 chalcogenide glasses and films.", "g_per_cm3": 5.66}, "thermal_conductivity": {"method": "Calculated by the harmonic theory of Allen and Feldman, in r²SCAN+rVV10 without spin, by our plane-wave PAW DFT code. That relaxed the cell's atoms again at its volume, to 0.003 eV/Å, and found its force constants by perturbation theory, at 300 eV and Γ. They were interpolated to 4×4×4 wavevectors. The long-ranged forces of the Born charges are left out in this cell, where the filled and empty levels at that k-point, which may be a defect's, lie within 0.5 eV, and the levels there are smeared by 0.05 eV. A mode's diffusivity sums its couplings to the others by the heat flux, and we gave that sum's delta function a Gaussian's standard deviation of 0.32 meV, which is four spacings of the lower half of the modes. The modes have Bose–Einstein statistics, and the structure is frozen at every temperature. Anharmonicity, the long free paths of sound waves, any electrons' heat and a film's interfaces are left out.", "known_error": "It usually reads low, and it failed its check on changes. For about 35 chalcogenide glasses and films at room temperature, it gave a median of about 0.75 of the measured value, and 0.6 to 1.15 for eight in ten. Most bulk selenides read about 0.7, as did Ge₂Sb₂Te₅, the best-measured film, while one laboratory's films and two Te-rich glasses mostly read high. It followed the changes among bulk Ge–Ga–Se glasses, but among like tellurides it did worse than assuming none. Other temperatures are unchecked, and many such glasses soften or crystallise below 600 K.", "at_300_k_w_per_m_k": 0.177, "along_x_y_and_z_at_300_k_w_per_m_k": [0.176, 0.175, 0.182], "by_temperature_w_per_m_k": {"100 K": 0.164, "150 K": 0.172, "200 K": 0.175, "250 K": 0.177, "300 K": 0.177, "400 K": 0.178, "500 K": 0.179, "600 K": 0.179}}, "notes_on_the_results": {"remarks": ["3 of the 6 melts showed Bragg peaks at first, and ended amorphous only when cooled again, faster."]}, "run_times": ["r²SCAN+rVV10 relaxation, perturbation theory and Allen–Feldman sums in our DFT code (100 atoms): 840 s on 16 vCPUs (AMD EPYC)."]}